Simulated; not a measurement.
{"material": "amorphous SiO₂/largely crystalline HfO₂ with an oxide layer of 50% La and 50% Mg", "family": "dipole layers between amorphous silica and largely crystalline hafnia", "design": {"dopant": "La", "codopant": "Mg", "share": 50}, "added_cations_1e14_per_cm2": {"La": 3.63, "Mg": 3.63}, "method": "Learned potentials made this structure. NEP89 quenched the two films, and PET-MAD relaxed them, and then, with every mass set to 25 u, melted the middle of the stack at 5000 K, held it at 3200 K for 4.5 ps, cooled it to 1400 K in 9 ps and then to 100 K, and relaxed it. r²SCAN at 500 eV (PAW, Γ point, dipole correction) then relaxed it for up to 12 steps, towards 0.12 eV/Å. Atoms tagged 0 stayed where the potentials put them, and those tagged 2 moved as one body. The undoped stacks' and crystalline oxides' values were calculated beforehand in the DFT code, with the same PAW files. A threshold shift is the vacuum step of a blank, which is the same stack with a layer of HfO₂, less this stack's.", "check_against_measurements": "This method missed its check: for six elements, differences between mean shifts were 0.32 V off, where 0.25 was allowed and predicting no change gives 0.44. That supports a large change's direction, and not its size. The other quantities are unchecked.", "limits": "There is no silicon channel, gate metal or fixed charge, and the layer was put at the interface by hand. The potentials have no explicit long-range electrostatics. PET-MAD's energies favour large dipoles more than r²SCAN's do, so it probably exaggerates differences between layers. The slab's free faces can set its gap. The melt's height is fixed by an assumed volume for each oxide, which the added thickness mostly repeats.", "note": "This is one small glass. Its step scatters from glass to glass by 0.6 to 1.2 V, depending on the layer, so only the mean of many is a prediction. A state's shares are as the DFT code divides it among the atoms, and another division would give other shares.", "zero_of_the_shifts": "The blank only adds HfO₂ to HfO₂, which should shift nothing, yet its vacuum step lies 0.26 ± 0.05 V from that of the stack with no layer, for an unknown cause. So the zero of these shifts is unsure by about that much, and those from the blank were mostly more negative than the measured ones.", "threshold_shift_of_all_cells_V": {"mean": -0.512, "standard_error": 0.077, "cells": 128, "mean_from_the_stack_with_no_layer": -0.247}, "r2SCAN": {"vacuum_step_hafnia_less_silica_eV": -1.536, "slab_gap_eV": 4.131, "highest_filled_state_shares": {"O": 0.93, "Si": 0.0, "Hf": 0.03, "La": 0.03, "Mg": 0.01}, "lowest_empty_state_shares": {"O": 0.39, "Si": 0.0, "Hf": 0.6, "La": 0.0, "Mg": 0.0}, "threshold_shift_V": -0.09, "largest_force_left_eV_per_angstrom": 0.097, "dopants": {"La": {"effective_coordination_number": 5.44, "oxygen_bond_angstrom": 2.451, "share_of_its_oxygens_on_Si": 0.41, "share_of_its_oxygens_on_Hf": 0.77}, "Mg": {"effective_coordination_number": 4.91, "oxygen_bond_angstrom": 2.064, "share_of_its_oxygens_on_Si": 0.47, "share_of_its_oxygens_on_Hf": 0.74}}, "Si_O_Si_bridges": 42, "oxygens_on_one_Si": 12, "O_O_bonds": 0}, "structure_from_the_learned_potentials": {"cell_angstrom": [10.5, 10.5, 29.0], "elements": "O Si O O O O O O O O O O O Si Si Si O O Si Si O O O O Si Si O Si Si O Si O Si O O O O Si O Si Si O O O Si O O O O O Si O O O O O O O Si O Si O Si O O Si Si Si Si O O O O Hf O O O Hf O O O Hf O O Hf O O Hf Hf O O Hf O O O O Hf O O O O Hf Hf O Hf O Hf Hf O Hf O O O Hf O O Hf O O Hf O O O Hf Hf O Hf O O O O Hf Hf O O Hf O O O O O Hf O O O La La O O La O Mg Mg O O Mg O O O O Mg La", "tags": "100110001110111100110010000011100110110001111101011010011110000111001100121121222111221122211111122121222221211212221121221121112212211221112221111111111111111111", "positions_angstrom": [[8.578, 2.402, 14.294], [8.002, 7.991, 6.167], [7.133, 3.147, 7.538], [7.833, 6.579, 9.577], [7.451, 7.007, 12.407], [8.863, 3.274, 5.63], [6.727, 7.056, 5.781], [1.797, 2.548, 8.617], [2.269, 5.962, 13.837], [6.255, 4.674, 11.923], [4.066, 3.958, 10.319], [3.029, 1.208, 6.703], [9.794, 4.493, 15.53], [6.851, 10.499, 13.888], [10.381, 9.784, 10.672], [4.921, 3.798, 11.714], [7.755, 9.486, 5.506], [6.931, 1.698, 5.282], [6.259, 1.216, 11.148], [6.769, 5.724, 13.076], [6.109, 5.636, 7.913], [7.339, 0.576, 7.642], [0.348, 2.26, 10.79], [2.779, 5.827, 8.519], [5.842, 5.8, 6.326], [6.678, 1.872, 8.409], [9.803, 2.257, 8.086], [6.895, 0.259, 6.083], [4.799, 9.317, 9.678], [2.537, 0.906, 11.54], [2.502, 5.026, 12.567], [10.271, 7.116, 8.298], [10.006, 3.238, 6.768], [1.206, 9.062, 11.291], [0.994, 1.527, 13.468], [5.298, 10.439, 6.085], [4.97, 6.227, 10.131], [1.432, 2.081, 12.044], [10.113, 4.796, 7.214], [2.876, 5.554, 6.919], [8.895, 7.682, 8.957], [7.088, 2.016, 9.981], [0.172, 7.627, 15.189], [5.593, 0.034, 10.335], [8.396, 3.865, 14.916], [5.223, 2.227, 11.871], [8.03, 8.326, 7.752], [2.57, 5.885, 11.174], [1.516, 6.285, 6.334], [7.986, 4.925, 13.799], [2.612, 9.744, 11.797], [4.183, 9.732, 8.251], [8.41, 10.281, 14.387], [0.881, 2.665, 6.118], [4.234, 6.1, 6.196], [9.346, 8.616, 10.182], [2.891, 9.41, 13.362], [3.678, 8.999, 10.794], [3.545, 5.484, 9.935], [3.01, 3.944, 6.726], [10.464, 6.344, 6.875], [6.355, 4.455, 5.511], [4.367, 0.51, 7.289], [1.69, 3.676, 12.277], [0.277, 0.205, 9.378], [6.238, 6.646, 9.212], [2.219, 2.569, 7.037], [7.271, 3.165, 5.926], [0.422, 1.834, 9.223], [5.889, 8.228, 9.217], [9.401, 7.14, 5.868], [5.075, 1.674, 8.191], [9.445, 9.848, 18.876], [9.114, 10.111, 23.291], [4.843, 9.53, 16.342], [5.971, 7.582, 17.839], [5.614, 8.647, 21.897], [9.122, 6.199, 19.528], [2.114, 0.87, 21.711], [2.115, 3.395, 21.899], [7.365, 0.904, 23.666], [7.598, 8.863, 18.405], [5.537, 2.053, 17.89], [10.106, 5.228, 18.06], [7.364, 7.528, 22.187], [3.863, 6.155, 23.658], [7.506, 5.045, 19.277], [5.836, 7.826, 15.59], [2.115, 10.112, 23.292], [3.866, 8.963, 23.718], [9.112, 0.864, 21.708], [5.782, 6.245, 19.447], [5.677, 6.125, 14.224], [2.116, 7.133, 17.752], [4.131, 10.094, 19.091], [9.09, 7.517, 17.918], [9.555, 6.394, 16.263], [3.865, 0.905, 23.662], [2.115, 8.645, 21.9], [7.458, 7.46, 20.064], [5.615, 6.121, 21.706], [5.529, 0.965, 19.575], [3.864, 2.28, 22.192], [9.114, 3.39, 21.902], [5.615, 4.864, 23.288], [7.361, 3.714, 23.717], [3.863, 7.531, 22.189], [3.416, 8.685, 17.613], [7.363, 8.962, 23.714], [8.008, 1.366, 16.117], [5.092, 4.719, 18.458], [0.366, 3.712, 23.717], [7.233, 2.229, 20.121], [5.615, 10.113, 23.291], [9.116, 8.642, 21.899], [0.362, 6.153, 23.667], [2.25, 0.756, 19.508], [3.946, 7.167, 15.812], [9.118, 6.114, 21.706], [2.096, 6.161, 19.417], [2.109, 6.119, 21.708], [3.865, 3.714, 23.717], [3.826, 2.097, 20.051], [3.814, 3.284, 17.869], [0.364, 7.525, 22.192], [0.405, 7.039, 20.114], [8.91, 1.043, 19.642], [1.742, 9.593, 18.628], [0.365, 8.961, 23.719], [7.364, 6.156, 23.658], [7.11, 10.233, 19.72], [2.114, 4.863, 23.29], [7.363, 2.277, 22.192], [2.218, 4.305, 18.732], [6.163, 9.044, 13.974], [0.365, 2.276, 22.191], [5.614, 3.397, 21.897], [7.431, 3.521, 16.186], [0.376, 1.782, 19.868], [3.886, 7.068, 19.92], [5.617, 0.871, 21.71], [9.115, 4.862, 23.291], [0.362, 0.902, 23.663], [7.907, 7.181, 15.513], [3.576, 3.667, 16.001], [3.716, 0.531, 15.078], [8.993, 8.227, 13.262], [2.32, 9.443, 16.047], [6.148, 1.063, 14.87], [0.385, 3.1, 17.377], [2.375, 1.701, 17.725], [9.675, 1.054, 13.5], [3.951, 5.293, 14.936], [7.612, 10.032, 16.852], [10.038, 1.13, 16.14], [2.298, 7.814, 14.697], [8.638, 2.175, 17.984], [7.051, 0.541, 12.366], [3.98, 4.336, 12.94], [9.636, 10.322, 11.98], [7.005, 3.462, 18.254], [0.149, 9.553, 16.91]]}, "structure_after_r2SCAN": {"cell_angstrom": [10.5, 10.5, 29.0], "elements": "O Si O O O O O O O O O O O Si Si Si O O Si Si O O O O Si Si O Si Si O Si O Si O O O O Si O Si Si O O O Si O O O O O Si O O O O O O O Si O Si O Si O O Si Si Si Si O O O O Hf O O O Hf O O O Hf O O Hf O O Hf Hf O O Hf O O O O Hf O O O O Hf Hf O Hf O Hf Hf O Hf O O O Hf O O Hf O O Hf O O O Hf Hf O Hf O O O O Hf Hf O O Hf O O O O O Hf O O O La La O O La O Mg Mg O O Mg O O O O Mg La", "tags": "100110001110111100110010000011100110110001111101011010011110000111001100121121222111221122211111122121222221211212221121221121112212211221112221111111111111111111", "positions_angstrom": [[8.584, 2.514, 14.007], [8.002, 7.991, 6.167], [7.133, 3.147, 7.538], [7.868, 6.542, 9.546], [7.177, 7.05, 12.117], [8.863, 3.274, 5.63], [6.727, 7.056, 5.781], [1.797, 2.548, 8.617], [2.216, 5.945, 13.752], [6.22, 4.546, 11.871], [4.036, 3.926, 10.25], [3.029, 1.208, 6.703], [9.768, 4.582, 15.283], [6.816, 10.563, 13.742], [10.429, 9.761, 10.639], [4.866, 3.715, 11.648], [7.755, 9.486, 5.506], [6.931, 1.698, 5.282], [6.284, 1.216, 11.064], [6.663, 5.754, 12.884], [6.109, 5.636, 7.913], [7.339, 0.576, 7.642], [0.298, 2.217, 10.772], [2.779, 5.827, 8.519], [5.842, 5.8, 6.326], [6.678, 1.872, 8.409], [9.803, 2.257, 8.086], [6.895, 0.259, 6.083], [4.871, 9.301, 9.633], [2.508, 0.888, 11.406], [2.462, 5.004, 12.491], [10.271, 7.116, 8.298], [10.006, 3.238, 6.768], [1.299, 8.999, 11.06], [1.171, 1.559, 13.464], [5.298, 10.439, 6.085], [4.994, 6.188, 10.139], [1.442, 2.068, 11.966], [10.113, 4.796, 7.214], [2.876, 5.554, 6.919], [8.895, 7.682, 8.957], [7.094, 2.095, 9.958], [0.046, 7.704, 14.931], [5.751, 0.004, 10.198], [8.386, 3.978, 14.617], [5.15, 2.131, 11.778], [8.03, 8.326, 7.752], [2.576, 5.891, 11.128], [1.516, 6.285, 6.334], [8.017, 5.128, 13.56], [2.63, 9.728, 11.676], [4.183, 9.732, 8.251], [8.347, 10.365, 14.313], [0.881, 2.665, 6.118], [4.234, 6.1, 6.196], [9.311, 8.627, 10.201], [2.839, 9.42, 13.243], [3.805, 9.016, 10.794], [3.56, 5.472, 9.911], [3.01, 3.944, 6.726], [10.464, 6.344, 6.875], [6.355, 4.455, 5.511], [4.367, 0.51, 7.289], [1.639, 3.677, 12.142], [0.245, 0.19, 9.328], [6.263, 6.609, 9.222], [2.219, 2.569, 7.037], [7.271, 3.165, 5.926], [0.417, 1.816, 9.204], [5.901, 8.177, 9.151], [9.401, 7.14, 5.868], [5.075, 1.674, 8.191], [9.349, 9.996, 18.602], [9.001, 10.283, 22.979], [4.727, 9.594, 16.057], [5.898, 7.717, 17.563], [5.501, 8.819, 21.586], [9.014, 6.345, 19.237], [2.001, 1.042, 21.399], [2.002, 3.568, 21.587], [7.251, 1.076, 23.355], [7.515, 9.025, 18.166], [5.484, 2.198, 17.603], [10.028, 5.351, 17.82], [7.25, 7.701, 21.875], [3.749, 6.327, 23.346], [7.389, 5.204, 18.986], [5.723, 7.892, 15.369], [2.001, 10.284, 22.98], [3.752, 9.135, 23.406], [8.999, 1.037, 21.396], [5.674, 6.391, 19.137], [5.595, 6.133, 14.06], [1.888, 7.276, 17.422], [4.064, 10.23, 18.792], [8.988, 7.656, 17.63], [9.451, 6.478, 16.008], [3.751, 1.077, 23.35], [2.001, 8.817, 21.588], [7.34, 7.608, 19.773], [5.502, 6.293, 21.394], [5.457, 1.092, 19.274], [3.751, 2.452, 21.88], [9.001, 3.562, 21.59], [5.501, 5.036, 22.976], [7.248, 3.887, 23.405], [3.749, 7.703, 21.877], [3.342, 8.757, 17.375], [7.25, 9.135, 23.402], [7.902, 1.52, 15.869], [5.006, 4.874, 18.114], [0.252, 3.884, 23.405], [7.136, 2.396, 19.808], [5.502, 10.286, 22.979], [9.002, 8.814, 21.587], [0.248, 6.325, 23.355], [2.167, 0.866, 19.224], [3.851, 7.209, 15.663], [9.004, 6.286, 21.394], [1.939, 6.312, 19.082], [1.995, 6.291, 21.396], [3.752, 3.886, 23.405], [3.747, 2.245, 19.735], [3.741, 3.394, 17.643], [0.25, 7.697, 21.88], [0.279, 7.214, 19.817], [8.816, 1.207, 19.337], [1.67, 9.682, 18.422], [0.252, 9.134, 23.407], [7.25, 6.328, 23.347], [7.038, 10.373, 19.514], [2.001, 5.035, 22.978], [7.25, 2.449, 21.881], [2.142, 4.443, 18.442], [6.184, 9.084, 13.758], [0.251, 2.449, 21.879], [5.501, 3.569, 21.585], [7.357, 3.669, 15.851], [0.285, 1.927, 19.551], [3.744, 7.239, 19.518], [5.504, 1.043, 21.398], [9.001, 5.034, 22.979], [0.249, 1.074, 23.351], [7.788, 7.276, 15.298], [3.453, 3.667, 15.766], [3.532, 0.714, 14.889], [8.732, 8.262, 13.055], [2.221, 9.538, 15.841], [6.067, 1.165, 14.63], [0.346, 3.212, 17.092], [2.298, 1.783, 17.44], [9.823, 1.052, 13.62], [3.892, 5.331, 14.811], [7.384, 10.278, 16.709], [9.965, 1.206, 15.853], [2.207, 7.853, 14.515], [8.578, 2.358, 17.686], [7.14, 0.546, 12.228], [3.92, 4.269, 12.862], [9.822, 10.294, 12.028], [6.922, 3.624, 17.949], [0.083, 9.595, 16.678]]}, "run_times": ["melt and quench of 2 cells with the learned potential PET-MAD, 64 runs (162 atoms): 2,331 to 4,431 s each on 4 vCPUs (AMD EPYC, Intel Xeon).", "r²SCAN relaxation, 128 runs (162 atoms): 132 to 919 s each on 16 vCPUs (AMD EPYC, Intel Xeon).", "HSE06 single point, 4 runs (162 atoms): 407 to 680 s each on 16 vCPUs (AMD EPYC, Intel Xeon)."]}